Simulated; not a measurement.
{"formula": "CaY4Bi5", "space_group": "Immm", "property": "surface energy and work function", "of": {"face": "(0 0 1)", "terminations": ["CaBi, with Y at 2.21 Å beneath it as cut", "Y, with Bi at 0.11 Å beneath it as cut"]}, "method": {"name": "r²SCAN+rVV10 on a slab", "program": "dft", "known_error": "In our r²SCAN tests, work functions were 0.2 eV too low on average and up to 0.7 (37 faces of 16 crystals), and five elements' mean surface energies within 21% of measurement; compounds' are untested."}, "notes": ["The surface stress is rough: in our test on one face of a metal, it went from 0.8 to 1.9 N/m with the mesh and the thickness.", "The cut breaks 7.1 Ca–Bi (3.22 Å) and 7.1 Y–Bi (3.14 Å) bonds per nm², for the two new faces together.", "The slab's two sides differ, so its energy and stress are their means, and any pair of numbers is in the order of the terminations.", "The slab is bare and stoichiometric. A learned potential (PET-OMat) chose its cut and starting positions, from which r²SCAN+rVV10 relaxed it, with its middle held. A reconstruction may have been missed, and no other thickness was tried.", "The values leave out spin–orbit coupling."], "values": {"mean_surface_energy_J_per_m2": 0.97, "work_function_eV": [4.38, 3.98], "mean_tensile_surface_stress_averaged_over_directions_N_per_m": 1.1, "outer_atoms_move_out_from_slab_middle_A": [{"Ca": -0.18, "Bi": 0.18}, {"Y": -0.25}]}, "structure": {"cell": {"a": 4.466, "b": 6.312, "c": 22.418}, "sites": [["Ca", "2a", 0, 0, 0], ["Y", "4i", 0, 0, 0.2004], ["Y", "4i", 0, 0, 0.4014], ["Bi", "2d", 0.5, 0, 0.5], ["Bi", "4j", 0.5, 0, 0.1033], ["Bi", "4j", 0.5, 0, 0.3005]], "relaxed_in": "r²SCAN+rVV10", "starting_structure": "a calculated one from the Alexandria database", "slab": {"atoms": 10, "thickness_A": 11.2, "surface_cell": {"a": 4.47, "b": 6.31, "gamma": 90.0}}}, "ground_state": {"method": "r²SCAN+rVV10", "program": "dft", "energy_above_hull_meV_per_atom": 25, "magnetic_order": "none"}, "notes_on_the_results": {"notes": ["Another cut of this face gives 0.91 J/m²."]}, "run_times": {"this_property": ["The learned potential PET-OMat, first guess at the structure, which DFT may not use (10 atoms): 6 s on 4 vCPUs (AMD EPYC).", "The learned potential PET-OMat, screening and relaxations of candidate slabs, 3 runs (at most 112 atoms): from 25 s (1 face) to 2.6 min (14 faces) on 16 vCPUs (Intel Xeon), summing to 4.0 min.", "r²SCAN+rVV10 relaxation in a fixed cell, 5 runs (cell with vacuum): from 11 s (10 atoms, 54 k-points, 4 steps) to 2.2 min (60 atoms, 20 k-points, 5 steps) on 16 vCPUs (AMD EPYC), summing to 4.6 min.", "r²SCAN+rVV10 single point, 10 runs: from 11 s (10 atoms, 117 k-points, cell with vacuum) to 3.6 min (60 atoms, 35 k-points, cell with vacuum) on 16 vCPUs, summing to 12 min.", "Together these used 5.4 vCPU-hours.", "These runs were for 5 cuts of its faces together."]}}